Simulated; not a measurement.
{"formula": "Zn2AlO2N", "space_group": "Cmc2_1", "property": "point defect", "of": {"defect": "interstitial H"}, "method": {"name": "HSE06 supercell at one k-point, with the atoms held where r²SCAN left them after a search in PBEsol, and corrected for its size", "program": "VASP 6.6.1, with our DFT code for the band gap and the permittivities, and pydefect 0.10.1 for the correction", "known_error": "Hydrogen's levels were 0.09 eV from measured ones on average in eight semiconductors, though in wide gaps it came out deep where a shallow state is also seen."}, "notes": ["Charges from +1 to −1 were calculated, in a supercell of 72 atoms whose images lie 9.5 Å apart. There, at one mean-value k-point, away from Γ, VASP relaxed twelve defect structures with PBEsol, and then, with r²SCAN, the best at each charge that the defect held. A relaxation stops, often at its first step in the second functional, once it is predicted to gain under 4 meV more in the first or 8 meV in the second, and that gain is counted. One that runs out of steps may have up to 50 meV left. The size correction (after Kumagai and Oba) uses a static permittivity of 8.0 to 10.1 by axis.", "Only its likeliest places were calculated, so a lower one may have been missed. Only the nearest neighbours are listed, so longer bonds may be left out.", "The remaining notes are on the crystal's structure and ground state.", "The gap of an oxide of Zn, Cd, In or tetravalent Sn in r²SCAN is often half the real one."], "caution": "Some of these results are doubtful; see the notes after them.", "values": {"host_band_gap_eV": 3.31, "stable_charges": [1, 0], "transition_levels": [{"charges": "+1/0", "above_valence_band_eV": 3.26, "below_conduction_band_eV": 0.05, "kind": "shallow donor"}]}, "structure": {"cell": {"a": 9.463, "b": 5.531, "c": 5.169}, "sites": [["Zn", "8b", 0.1594, 0.1751, 0], ["Al", "4a", 0, 0.3406, 0.4963], ["O", "8b", 0.1551, 0.1761, 0.6045], ["N", "4a", 0, 0.3548, 0.1405]], "relaxed_in": "r²SCAN", "starting_structure": "a calculated one from the Alexandria database"}, "ground_state": {"method": "r²SCAN", "program": "our DFT code", "energy_above_hull_meV_per_atom": 10, "magnetic_order": "none"}, "notes_on_the_results": {"notes": ["VASP then ran HSE06 on three of the defect's structures and on the perfect cell, with the atoms held. Those are the states that were stable in r²SCAN or might become so, and the hybrid hasn't tested any other charge. The valence-band top is the perfect cell's highest level, moved by r²SCAN's step from its k-point to the true top, and the gap of 3.3 eV is HSE06's by our DFT code.", "As the Fermi level rises through the gap, the defect's charge goes from +1 to 0. (+1/0) is shallow: no deeper state of its electron was found, and a hydrogen-like model with a calculated band mass of 0.28 free-electron masses binds it by roughly 0.049 eV. No negative state was found to be stable in the gap (though the crossing (+1/−1) lies only 0.06 eV inside the conduction band).", "Counting from the valence-band top, the study from r²SCAN's energies, in the same gap, has (+1/0) shallow, about 0.049 eV from the conduction-band bottom by a hydrogen-like model.", "At a charge of +1, it has 1 N at 1.03 Å.", "In HSE06 some of the charge is in a band at a charge of 0, so that state is left out.", "These further numbers aren't settled. A state at a charge of 0 isn't counted, since some of the charge is in a band. If it is counted, then by HSE06's own states, at +1, 0 and −1, (+1/0) lies 0.33 eV inside the conduction band. The energy of so spread an electron depends on the cell. At its one k-point, the perfect crystal's lowest empty level lies 0.81 eV above the conduction-band bottom, and the electron gains up to 0.16 eV by exchange with itself.", "A shallow level's depth isn't the hybrid's own, since the model takes its mass and permittivity from the study in r²SCAN. HSE06 often makes so wide a gap too narrow, by a few tenths of an eV or, in the widest, by over 2 eV, so levels may lie further from one edge or both than is given, and one just inside the true gap may be missed."]}, "run_times": {"this_property": ["Our DFT code, r²SCAN single point (12 atoms, 72 k-points): 8 s on 4 vCPUs (AMD EPYC).", "Our DFT code, HSE06 single point with band energies (12 atoms, 105 k-points, bands at 4 k-points): 80 s on 16 vCPUs (AMD EPYC).", "Our DFT code, r²SCAN single point with band energies (12 atoms, 126 k-points, bands at 4 k-points): 25 s on 4 vCPUs (Intel Xeon Platinum 8259CL).", "Our DFT code, r²SCAN DFPT Γ-point phonons, permittivity and Born charges with their ground state (12 atoms, 120 k-points, further k-points of its own for the field's response): 38 s on 16 vCPUs (AMD EPYC).", "pydefect, finite-size charge corrections, 14 runs: 2 to 3 s each on 4 vCPUs, summing to 32 s.", "Its runs, timed or not, include those on the perfect crystal, and the semilocal search for the defect's structures."]}}